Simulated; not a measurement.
{"formula": "HfP2O7", "space_group": "Pa-3", "property": "electric field gradients and quadrupole couplings", "method": {"name": "r²SCAN", "program": "dft", "known_error": "In our tests on 74 crystals, 83 quadrupole couplings of various elements lay typically 10% from the measured ones, and within 25% four times in five, though small ones can be far off."}, "notes": ["The gradients are for atoms at rest. Vzz is the tensor's principal value of largest size. A coupling is the size of eQVzz/h, for the isotope's tabulated quadrupole moment Q (Stone, IAEA, INDC(NDS)-0833, 2021). A site's number counts its element's sites in the structure's order.", "Spin–orbit coupling is left out, which can move the gradients at and beside Hf. In our tests it moved some heavy elements' by next to nothing, and Bi's in Bi₂Se₃ by over half.", "The remaining notes are on the crystal's structure and ground state.", "The gap in r²SCAN is typically 20 to 30% too narrow, by our tests."], "caution": "The crystal's structure or ground state is in some doubt; see the notes after the results.", "values": {"sites": {"Hf": {"Vzz_1e21_V_per_m2": 0.8, "asymmetry": 0.0, "isotope": "177Hf", "quadrupole_coupling_size_MHz": 65.1, "highest_NQR_line_MHz": 14.0}, "P": {"Vzz_1e21_V_per_m2": 5.47, "asymmetry": 0.0}, "O1": {"Vzz_1e21_V_per_m2": 16.1, "asymmetry": 0.0, "Vzz_axis": "along ⟨111⟩ (towards a neighbouring P)", "isotope": "17O", "quadrupole_coupling_size_MHz": 9.98, "highest_NQR_line_MHz": 3.0}, "O2": {"Vzz_1e21_V_per_m2": 9.85, "asymmetry": 0.05, "Vzz_axis": "towards a neighbouring P", "isotope": "17O", "quadrupole_coupling_size_MHz": 6.1, "highest_NQR_line_MHz": 1.83}}}, "structure": {"cell": {"a": 8.427}, "sites": [["Hf", "4a", 0, 0, 0], ["P", "8c", 0.3922, 0.3922, 0.3922], ["O", "4b", 0.5, 0.5, 0.5], ["O", "24d", 0.0572, 0.7228, 0.4205]], "relaxed_in": "r²SCAN", "starting_structure": "a calculated one from the Materials Cloud three-dimensional crystals database, as copied in the data set Massive Atomic Diversity"}, "ground_state": {"method": "r²SCAN", "program": "dft", "energy_above_hull_meV_per_atom": 18, "magnetic_order": "none"}, "notes_on_the_results": {"notes": ["By Löwdin's projections, O1's p orbital along the axis of Vzz holds 1.49 electrons, and the two across it 1.85 each on average; O2's p orbital along the axis of Vzz holds 1.55 electrons, and the two across it 1.78 each on average. These counts move charge from anions to cations, so they compare only between sites with like neighbours, and to about 0.03 electron. In our tests such counts followed large changes of a gradient, but not always those of about 10%.", "The remaining notes are on the crystal's structure and ground state.", "The crystal lies 18 meV per atom above another structure of this formula, one from the Materials Project in space group P2_1/c."]}, "run_times": {"this_property": ["r²SCAN single point with electric field gradients (40 atoms, 5×5×5 k-mesh): 6 s on 16 vCPUs (AMD EPYC).", "r²SCAN single point (40 atoms, 5×5×5 k-mesh): 15 s on 16 vCPUs (AMD EPYC).", "Together these used 5.6 vCPU-minutes."]}}